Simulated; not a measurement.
{"material": "amorphous SiO₂/largely crystalline HfO₂ with an oxide layer of 50% Be and 50% Ho, at 10.9×10¹⁴ cations/cm²", "family": "thinner and thicker dipole layers between amorphous silica and largely crystalline hafnia", "design": {"dopant": "Ho", "codopant": "Be", "share": 50, "cations": 12}, "added_cations_1e14_per_cm2": {"Be": 5.44, "Ho": 5.44}, "method": "Learned potentials made this structure. NEP89 quenched the two films, and PET-MAD relaxed them, and then, with every mass set to 25 u, melted the middle of the stack at 5000 K, held it at 3200 K for 4.5 ps, cooled it to 1400 K in 9 ps and then to 100 K, and relaxed it. r²SCAN in our DFT code at 500 eV (PAW, Γ point, dipole correction) then relaxed it for up to 12 steps, towards 0.12 eV/Å. Atoms tagged 0 stayed where the potentials put them, and those tagged 2 moved as one body. The undoped stacks' and crystalline oxides' values were calculated beforehand in our DFT code, with the same PAW files. A threshold shift is the vacuum step of a blank, which is the same stack with a layer of HfO₂, less this stack's. The learned potential is poor for open 4f shells, so it melted Y in place of Ho, and only the DFT relaxation tells the two apart. There Ho is trivalent, with its 4f electrons held in the core, so their levels are left out of the gap. The blank's layer has as many cations as this one. What HSE06 adds to the blank is taken from a blank with eight. No cell was tested for whether bonds still join the silica to the hafnia.", "check_against_measurements": "At this dose the method failed its check. With La, Al and Y, mean shifts from the blank were 0.37 V off, where predicting no shift gives 0.29, though the three came out in the measured order. From the stack with no layer, which wasn't the check's zero, they were 0.20 V off. The measured values were interpolated or scaled from other doses, and the other elements and quantities are unchecked at this one. No measured shift was compared for Be. No measured shift was compared for Ho.", "limits": "There is no silicon channel, gate metal or fixed charge, and the layer was put at the interface by hand. The potentials have no explicit long-range electrostatics. PET-MAD's energies favour large dipoles more than r²SCAN's do, so it probably exaggerates differences between layers. The slab's free faces can set its gap. The melt's height is fixed by an assumed volume for each oxide, which the added thickness mostly repeats.", "note": "This is one small glass. Its step scatters from glass to glass by 0.6 to 1.2 V, depending on the layer, so only the mean of many is a prediction. A state's shares are as our DFT code divides it among the atoms, and another division would give other shares.", "caution": "Some of these results are doubtful; see the notes after them.", "zero_of_the_shifts": "The blank only adds HfO₂ to HfO₂, which should shift nothing, yet its vacuum step lies 0.41 ± 0.05 V from that of the stack with no layer, for an unknown cause. So the zero of these shifts is unsure by about that much, and those from the blank were mostly more negative than the measured ones. This layer's mean shift is negative from the blank and positive from the stack with no layer, so the calculation doesn't show which way it moves a threshold.", "threshold_shift_of_all_cells_V": {"mean": -0.375, "standard_error": 0.075, "cells": 128, "mean_from_the_stack_with_no_layer": 0.035}, "r2SCAN": {"vacuum_step_hafnia_less_silica_eV": -1.363, "slab_gap_eV": 3.94, "highest_filled_state_shares": {"O": 0.94, "Si": 0.01, "Hf": 0.02, "Ho": 0.02, "Be": 0.0}, "lowest_empty_state_shares": {"O": 0.39, "Si": 0.0, "Hf": 0.61, "Ho": 0.0, "Be": 0.0}, "threshold_shift_V": -0.162, "largest_force_left_eV_per_angstrom": 0.108, "dopants": {"Be": {"effective_coordination_number": 3.18, "oxygen_bond_angstrom": 1.577, "share_of_its_oxygens_on_Si": 0.41, "share_of_its_oxygens_on_Hf": 0.29}, "Ho": {"effective_coordination_number": 4.78, "oxygen_bond_angstrom": 2.228, "share_of_its_oxygens_on_Si": 0.37, "share_of_its_oxygens_on_Hf": 0.52}}, "Si_O_Si_bridges": 42, "oxygens_on_one_Si": 12, "O_O_bonds": 0}, "structure_from_the_learned_potentials": {"cell_angstrom": [10.5, 10.5, 29.0], "elements": "O O Si Si O O O O O Si O O O Si Si Si O O Si O Si O O Si O Si O Si O O O O O O O Si Si O Si O Si Si Si O O O Si Si O Si O O O O Si O O Si O O O O O O Si O O O O O Si O Hf O O O O Hf Hf Hf O O O O O Hf O Hf O Hf O O O O Hf Hf O O Hf O O O Hf Hf Hf O O O O Hf O O Hf O O Hf Hf O O O O O O O O Hf O Hf O O O O Hf O O O Hf Hf O Hf O O Hf O O O Ho Be O O O Ho Ho O Be O O O Ho Be Ho Ho Be O O Be O O O Be O", "tags": "010111000101001111101011001110110110000000100001010000011011101101010011221212221111212121112222121211121222112221121122122111121112122122211212111111111111111111111111111", "positions_angstrom": [[4.548, 9.423, 6.177], [9.855, 3.534, 9.223], [1.286, 8.733, 8.786], [0.721, 2.716, 9.566], [3.928, 2.009, 11.0], [4.828, 3.843, 12.733], [8.358, 1.677, 8.347], [8.595, 7.397, 7.641], [8.01, 4.345, 7.452], [4.675, 5.527, 9.931], [7.079, 8.586, 5.688], [0.699, 1.777, 10.856], [4.397, 6.359, 8.564], [4.321, 5.8, 7.068], [7.401, 9.924, 15.511], [4.629, 2.21, 12.483], [8.942, 8.706, 9.942], [5.295, 8.406, 13.203], [7.425, 5.873, 11.243], [0.946, 1.65, 8.329], [9.301, 7.323, 9.128], [2.76, 8.645, 8.099], [5.962, 1.444, 9.582], [0.645, 7.011, 12.787], [8.089, 6.135, 5.461], [7.242, 4.876, 6.108], [7.49, 8.534, 14.652], [4.614, 2.385, 9.566], [3.709, 1.643, 13.716], [6.336, 0.711, 5.205], [4.959, 3.965, 9.578], [3.389, 5.666, 10.93], [6.229, 2.314, 7.245], [5.824, 10.036, 16.046], [4.138, 7.027, 20.064], [0.662, 1.818, 6.719], [0.393, 9.435, 6.112], [3.767, 2.085, 8.179], [6.037, 2.273, 5.647], [2.039, 2.406, 6.143], [8.977, 3.139, 7.916], [6.831, 1.205, 8.245], [0.928, 0.227, 11.322], [0.237, 0.528, 5.812], [6.647, 10.227, 7.624], [4.456, 2.57, 5.506], [3.451, 2.866, 6.762], [9.063, 9.057, 11.516], [1.895, 8.942, 5.67], [2.002, 4.883, 11.28], [9.952, 2.892, 6.634], [6.951, 3.549, 5.136], [3.434, 4.455, 7.044], [9.718, 8.455, 5.518], [8.378, 7.651, 6.053], [3.909, 5.691, 14.37], [1.757, 3.903, 9.998], [3.227, 8.516, 6.525], [1.822, 0.233, 12.61], [0.734, 5.838, 11.619], [6.141, 1.717, 12.586], [3.613, 6.975, 6.197], [9.957, 7.981, 12.277], [5.989, 6.19, 10.545], [6.135, 9.835, 6.127], [8.603, 6.178, 10.096], [0.512, 7.299, 8.963], [9.798, 0.009, 11.696], [0.296, 9.447, 7.725], [5.799, 5.492, 6.502], [6.864, 8.292, 13.153], [1.319, 9.639, 10.159], [1.646, 0.06, 22.335], [5.481, 8.815, 21.856], [8.948, 5.534, 18.994], [0.278, 0.064, 23.808], [0.98, 7.065, 20.08], [9.484, 1.81, 23.435], [1.646, 7.06, 22.334], [9.484, 8.809, 23.438], [2.023, 7.734, 13.024], [9.318, 1.591, 18.043], [2.206, 7.342, 16.364], [1.462, 1.814, 18.009], [5.526, 7.063, 23.814], [7.883, 7.0, 18.189], [8.338, 0.06, 23.863], [5.204, 5.397, 19.654], [2.758, 1.81, 22.051], [0.283, 5.142, 19.659], [1.111, 1.947, 14.664], [8.64, 3.827, 16.473], [0.279, 7.063, 23.808], [8.338, 3.561, 23.862], [4.231, 8.809, 23.439], [6.895, 7.061, 22.34], [6.679, 3.639, 20.15], [0.231, 5.316, 21.85], [2.581, 10.464, 18.15], [8.006, 1.811, 22.051], [1.153, 4.728, 17.914], [9.449, 0.172, 20.091], [8.128, 3.562, 18.356], [1.646, 3.561, 22.334], [5.32, 8.546, 19.807], [8.338, 7.06, 23.864], [5.527, 0.062, 23.812], [8.007, 5.312, 22.05], [3.796, 5.53, 17.938], [5.459, 1.998, 19.718], [8.009, 8.81, 22.052], [5.527, 3.562, 23.814], [4.23, 5.31, 23.44], [6.648, 4.127, 14.63], [8.824, 8.514, 19.153], [4.231, 1.809, 23.44], [8.007, 0.028, 18.669], [4.078, 9.137, 18.28], [0.232, 8.815, 21.851], [5.48, 5.315, 21.856], [0.754, 9.452, 17.852], [0.278, 3.562, 23.806], [3.086, 3.561, 23.862], [6.505, 8.62, 18.11], [1.588, 0.018, 20.138], [0.175, 1.787, 19.656], [6.819, 1.866, 18.239], [6.896, 0.06, 22.34], [6.403, 0.044, 20.123], [1.527, 3.49, 20.186], [9.51, 3.391, 19.839], [3.086, 0.06, 23.862], [0.307, 7.668, 15.869], [0.231, 1.815, 21.849], [2.76, 8.811, 22.048], [0.13, 9.366, 15.063], [9.482, 5.31, 23.436], [6.895, 3.561, 22.34], [5.48, 1.816, 21.856], [2.759, 3.575, 18.182], [4.051, 1.403, 18.387], [3.085, 7.06, 23.861], [0.158, 8.907, 19.744], [2.758, 5.311, 22.049], [7.895, 0.706, 14.666], [6.69, 6.993, 20.156], [3.612, 7.842, 14.419], [6.379, 4.127, 13.095], [6.533, 5.288, 17.975], [7.635, 9.448, 12.204], [8.422, 9.958, 16.775], [0.496, 3.972, 14.379], [8.212, 1.54, 12.779], [4.165, 3.635, 19.691], [3.429, 6.901, 17.195], [9.151, 7.088, 16.726], [0.21, 6.313, 14.239], [7.377, 4.412, 11.917], [0.046, 0.634, 16.206], [5.29, 8.785, 17.064], [4.456, 1.351, 15.881], [5.181, 5.112, 16.064], [3.655, 4.679, 13.301], [7.476, 6.929, 12.496], [2.226, 4.182, 12.762], [2.132, 1.242, 13.707], [9.091, 3.246, 13.903], [4.769, 7.414, 16.41], [2.768, 0.136, 16.187], [8.091, 3.738, 15.052], [3.842, 3.353, 16.45]]}, "structure_after_r2SCAN": {"cell_angstrom": [10.5, 10.5, 29.0], "elements": "O O Si Si O O O O O Si O O O Si Si Si O O Si O Si O O Si O Si O Si O O O O O O O Si Si O Si O Si Si Si O O O Si Si O Si O O O O Si O O Si O O O O O O Si O O O O O Si O Hf O O O O Hf Hf Hf O O O O O Hf O Hf O Hf O O O O Hf Hf O O Hf O O O Hf Hf Hf O O O O Hf O O Hf O O Hf Hf O O O O O O O O Hf O Hf O O O O Hf O O O Hf Hf O Hf O O Hf O O O Ho Be O O O Ho Ho O Be O O O Ho Be Ho Ho Be O O Be O O O Be O", "tags": "010111000101001111101011001110110110000000100001010000011011101101010011221212221111212121112222121211121222112221121122122111121112122122211212111111111111111111111111111", "positions_angstrom": [[4.548, 9.423, 6.177], [9.877, 3.561, 9.195], [1.286, 8.733, 8.786], [0.677, 2.669, 9.578], [3.995, 2.021, 10.943], [5.004, 3.795, 12.662], [8.358, 1.677, 8.347], [8.595, 7.397, 7.641], [8.01, 4.345, 7.452], [4.77, 5.474, 9.88], [7.079, 8.586, 5.688], [0.395, 1.683, 10.816], [4.397, 6.359, 8.564], [4.321, 5.8, 7.068], [7.747, 9.689, 15.235], [4.827, 2.192, 12.337], [9.069, 8.678, 9.915], [5.505, 8.28, 13.173], [7.551, 5.679, 11.136], [0.946, 1.65, 8.329], [9.341, 7.292, 9.096], [2.76, 8.645, 8.099], [5.97, 1.407, 9.57], [0.836, 6.798, 12.706], [8.089, 6.135, 5.461], [7.242, 4.876, 6.108], [7.866, 8.29, 14.43], [4.657, 2.384, 9.508], [4.049, 1.45, 13.543], [6.336, 0.711, 5.205], [5.076, 3.937, 9.45], [3.516, 5.496, 10.907], [6.229, 2.314, 7.245], [6.256, 9.671, 15.919], [4.733, 6.582, 19.653], [0.662, 1.818, 6.719], [0.393, 9.435, 6.112], [3.767, 2.085, 8.179], [6.037, 2.273, 5.647], [2.039, 2.406, 6.143], [8.977, 3.139, 7.916], [6.831, 1.205, 8.245], [0.959, 0.21, 11.306], [0.237, 0.528, 5.812], [6.647, 10.227, 7.624], [4.456, 2.57, 5.506], [3.451, 2.866, 6.762], [9.223, 8.86, 11.51], [1.895, 8.942, 5.67], [2.145, 4.695, 11.289], [9.952, 2.892, 6.634], [6.951, 3.549, 5.136], [3.434, 4.455, 7.044], [9.718, 8.455, 5.518], [8.378, 7.651, 6.053], [4.136, 5.588, 14.285], [1.845, 3.688, 10.036], [3.227, 8.516, 6.525], [2.0, 0.368, 12.45], [0.925, 5.724, 11.477], [6.414, 1.891, 12.365], [3.613, 6.975, 6.197], [10.095, 7.736, 12.216], [6.112, 6.082, 10.478], [6.135, 9.835, 6.127], [8.691, 6.113, 10.015], [0.512, 7.299, 8.963], [9.944, -0.216, 11.868], [0.296, 9.447, 7.725], [5.799, 5.492, 6.502], [7.05, 8.048, 13.03], [1.354, 9.641, 10.141], [2.31, -0.394, 21.895], [6.144, 8.36, 21.416], [9.559, 5.096, 18.559], [0.941, -0.391, 23.368], [1.575, 6.618, 19.591], [10.146, 1.355, 22.996], [2.309, 6.606, 21.894], [10.146, 8.354, 22.998], [2.182, 7.569, 13.048], [9.857, 1.248, 17.728], [2.586, 7.041, 16.26], [2.009, 1.336, 17.578], [6.19, 6.608, 23.374], [8.409, 6.546, 17.821], [9.001, -0.395, 23.424], [5.775, 4.951, 19.249], [3.421, 1.356, 21.612], [0.902, 4.699, 19.172], [1.563, 1.869, 14.691], [9.268, 3.539, 16.119], [0.942, 6.608, 23.369], [9.001, 3.106, 23.422], [4.894, 8.354, 22.999], [7.558, 6.606, 21.9], [7.306, 3.178, 19.714], [0.894, 4.861, 21.411], [3.147, 10.044, 17.652], [8.669, 1.356, 21.612], [1.61, 4.137, 17.339], [10.058, -0.26, 19.695], [8.729, 3.118, 18.029], [2.309, 3.106, 21.895], [5.92, 8.101, 19.426], [9.001, 6.605, 23.425], [6.19, -0.393, 23.373], [8.67, 4.857, 21.611], [4.232, 5.069, 17.598], [6.035, 1.55, 19.264], [8.672, 8.355, 21.612], [6.19, 3.107, 23.374], [4.893, 4.855, 23.0], [7.051, 3.754, 14.382], [9.408, 8.098, 18.743], [4.894, 1.354, 23.001], [8.586, -0.425, 18.304], [4.658, 8.829, 18.052], [0.895, 8.36, 21.412], [6.143, 4.86, 21.417], [1.227, 9.103, 17.405], [0.941, 3.107, 23.367], [3.749, 3.106, 23.422], [7.088, 8.192, 17.739], [2.196, -0.435, 19.697], [0.785, 1.357, 19.268], [7.372, 1.448, 17.8], [7.559, -0.395, 21.901], [7.021, -0.386, 19.711], [2.164, 3.067, 19.715], [10.135, 2.988, 19.493], [3.749, -0.395, 23.423], [0.751, 7.537, 15.634], [0.894, 1.36, 21.41], [3.423, 8.356, 21.608], [0.566, 9.192, 14.733], [10.146, 4.855, 22.997], [7.558, 3.106, 21.9], [6.143, 1.361, 21.416], [3.366, 3.099, 17.745], [4.561, 1.044, 17.932], [3.748, 6.605, 23.422], [0.752, 8.474, 19.317], [3.421, 4.856, 21.61], [7.805, 0.552, 14.376], [7.301, 6.532, 19.755], [3.851, 7.756, 14.373], [6.637, 3.694, 12.833], [7.047, 4.892, 17.562], [7.732, 9.184, 12.042], [8.925, 9.774, 16.348], [0.679, 3.835, 14.819], [8.501, 1.468, 12.574], [4.783, 3.182, 19.28], [3.856, 6.478, 16.933], [9.605, 6.785, 16.346], [0.469, 6.034, 14.128], [7.591, 4.168, 11.662], [0.52, 0.399, 15.922], [5.784, 8.406, 16.796], [5.109, 0.994, 15.439], [5.597, 4.82, 15.679], [3.809, 4.604, 13.221], [7.581, 6.626, 12.465], [2.396, 4.054, 12.77], [2.454, 1.246, 13.59], [9.521, 2.934, 13.702], [5.173, 7.073, 16.217], [3.475, -0.421, 15.708], [8.488, 3.417, 14.771], [4.476, 2.958, 16.069]]}, "notes_on_the_results": {"known_limit": "Where our DFT code holds a lanthanide's 4f shell in the core, it uses pslibrary's PAW files with an added f projector. That projector was set by agreement with VASP, so a repeat in VASP isn't wholly independent. "}, "run_times": ["melt and quench of 2 cells with the learned potential PET-MAD, 64 runs (171 atoms): 2,297 to 5,352 s each on 4 vCPUs (AMD EPYC, Intel Xeon).", "r²SCAN relaxation in our DFT code, 128 runs (171 atoms): 134 to 730 s each on 16 vCPUs (AMD EPYC, Intel Xeon).", "HSE06 single point in our DFT code, 4 runs (171 atoms): 404 to 484 s each on 16 vCPUs (AMD EPYC)."]}